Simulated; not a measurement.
{"formula": "MgCd2O3", "space_group": "Cmc2_1", "property": "large polarons", "method": {"name": "r²SCAN, by Fröhlich's model and Feynman's solution of it, from the band masses, the Born charges and the vibrations at Γ", "program": "dft", "known_error": "In our tests on six simple semiconductors and halides, the electrons' coupling lay within 20% of the value that follows from measurements in five (listed by Devreese, arXiv:cond-mat/0004497) and was half of it in CuCl (whose measured phonon we took from memory), and holes, edges of d or f bands and compounds of Pb, Bi or Po weren't tested."}, "notes": ["Masses are in electron masses, at the polar phonons' energy from each band edge, and α is the Fröhlich coupling. The model leaves out short-range forces, which can trap a carrier whatever its α.", "The remaining notes are on the crystal's structure and ground state.", "The gap of an oxide of Zn, Cd, In or tetravalent Sn in r²SCAN is often half the real one."], "caution": "Some of these results are doubtful; see the notes after them.", "structure": {"cell": {"a": 10.557, "b": 6.084, "c": 5.445}, "sites": [["Mg", "4a", 0, 0.1609, 0], ["Cd", "8b", 0.1628, 0.3277, 0.4904], ["O", "4a", 0, 0.1365, 0.3602], ["O", "8b", 0.1534, 0.3209, 0.9004]], "relaxed_in": "r²SCAN", "starting_structure": "a calculated one from the Alexandria database"}, "values": {"electron_frohlich_coupling": 0.87, "electron_polaron_binding_meV": 53, "electron_polaron_mass_m_e": 0.28, "hole_frohlich_coupling": 2.71, "hole_polaron_binding_meV": 170, "hole_polaron_mass_m_e": 5.2, "mean_longitudinal_polar_phonon_meV": 61}, "ground_state": {"method": "r²SCAN", "program": "dft", "energy_above_hull_meV_per_atom": 85, "magnetic_order": "none"}, "notes_on_the_results": {"notes": ["ε∞ is 4.28 and ε₀ is 8.68, and 1/ε∞ − 1/ε₀, as a mean over directions, is 0.118. The longitudinal polar modes that screen most lie between 42 and 74 meV.", "Electrons, at Γ: the conductivity mass is 0.24, and α uses ⟨√m⟩² = 0.24. Summed over the polar modes, α is 0.87, and with a mean phonon of 61 meV the length √(ħ/2mω) is 16.3 Å. The polaron is bound by 53.3 meV, and its mass is 0.28.", "Holes, at Γ: the conductivity mass is 2.7, and α uses ⟨√m⟩² = 2.2, over 2 bands. Summed over the polar modes, α is 2.71, and with a mean phonon of 60 meV the length √(ħ/2mω) is 5.3 Å. The polaron is bound by 170 meV, and its mass is 5.2. With the band's anisotropy, the coupling adds to the polaron's mass, to first order, as α = 3.13 would in a round band. The bands' mixing, which is left out, would make the polaron heavier. By direction and band, the masses run from about 0.29 to 5.2 or more, so one mass stands for them only roughly. So heavy a carrier, with so short a length, may really be a small polaron, which this model doesn't describe.", "Each band within 0.12 eV of an edge is calculated out to 0.4 Å⁻¹ from it, and interpolated smoothly between the calculated directions. The conductivity mass is from the carriers' mean squared speed in those bands, by Boltzmann's weights. Their kT is set to two fifths of the phonons' energy, so that a parabolic band's current would be carried at that energy.", "For the coupling and the range of masses, a band is taken as a parabola in each direction, which understates α and the polaron's mass where it flattens further out. Where it doesn't reach the phonons' energy, the parabola is fitted where it comes nearest to that, and is rough. In the coupling, a split-off band counts by its Boltzmann factor at 300 K, or is left out if it's over 0.04 eV away and flat in some direction. A polaron's mass is the conductivity mass times the factor that Feynman's whole solution gives for the ellipsoid that best fits its band.", "With so narrow a calculated gap, ε∞ and a light band's mass can be far off, and the polarons' values with them."]}, "run_times": {"this_property": ["r²SCAN DFPT Γ-point phonons, permittivity and Born charges with their ground state (12 atoms, 120 k-points, further k-points of its own for the field's response): 1.7 min on 16 vCPUs (AMD EPYC).", "r²SCAN single point with band energies, 4 runs (12 atoms, 72 k-points): from 13 s (bands at 15 k-points) to 19 s (bands at 56 k-points) on 4 vCPUs (AMD EPYC), summing to 59 s.", "Together these used 32 vCPU-minutes."]}}